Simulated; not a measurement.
{"formula": "MnCo5Ga6", "space_group": "Immm", "property": "relaxed structure and formation energy", "method": {"name": "r²SCAN", "program": "dft", "known_error": "On magnetic metals in our tests, it missed measured formation enthalpies by 0.08 eV per atom and volumes by 2% on average. Its competing phases and elements may have used one too. Put on one zero, their energies agreed within 0.13 meV per atom in nine of ten, but about one magnetic run in fifty ended in another state."}, "notes": ["A learned potential took the relaxation's first steps, and DFT finished it. No distortion of lower symmetry was looked for, except any that an order of spins or orbitals brings, so the crystal may be unstable against one.", "The hull is built from a list of measured and predicted phases of these elements, in the same method. Most of those were relaxed by a learned potential and then loosely by DFT, which in a few left the potential's cell as it was.", "In our tests the cohesive energies of 22 transition metals missed by 0.4 eV per atom on average, and a compound carries its elements' errors in proportion.", "The states at the Fermi level are averaged over about 0.1 eV.", "A label such as Co1 counts that element's sites, in the structure's order.", "The formation energy is relative to antiferromagnetic δ-Mn (lower in r²SCAN than its usual form), ferromagnetic fcc Co (lower in r²SCAN than its usual form) and α-Ga.", "Our list of phases has no other structure of this formula, so none was compared.", "r²SCAN puts the magnetic metals Cr, Fe and Co too low in energy beside many of their compounds, so one that has been made can seem unstable, most of all where that element is among its competing phases. In our tests, the formation energies of CoSb, Co₂P, Zr₂Co, HfCo₂, FeGe, FeSi and Cr₃Si lay about 0.1 to 0.2 eV per atom above measured ones, but those of Pt's alloys with Cr or Fe (CrPt₃, FePt, FePt₃ and Fe₃Pt) lay about as far below.", "r²SCAN can give a metal moments that are too large, or that the real one lacks, and can choose the wrong order."], "values": {"formation_energy_eV_per_atom": -0.169, "energy_above_hull_meV_per_atom": 42, "cohesive_energy_eV_per_atom": 3.83, "band_gap_eV": 0.0, "states_at_fermi_level_per_eV_per_atom": 0.31, "unenhanced_sommerfeld_coefficient_mJ_per_K2_per_mol_of_atoms": 0.74, "density_g_per_cm3": 8.82, "volume_Å3_per_atom": 12.05, "magnetic_order": "antiferromagnetic", "kind_of_order_is_decided_in_this_method": true, "net_moment_μB_per_formula_unit": 0.0, "dimensions_of_bonding": 3, "is_polar": false, "nearest_neighbours_Å": {"Co–Ga": 2.44, "Mn–Ga": 2.56}, "neighbours": {"Mn": "8 Ga (4 at 2.56 and 4 at 2.58 Å) and 6 Co (4 at 2.79 and 2 at 2.94 Å)", "Co1": "8 Ga (4 at 2.44 and 4 at 2.52 Å), 4 Co at 2.89 Å and 2 Mn at 2.94 Å", "Co2": "8 Ga (2 at 2.46 and 6 at 2.47 Å) and 6 Co (2 at 2.89, 2 at 2.91 and 2 at 2.94 Å)", "Co3": "8 Ga (2 at 2.48, 2 at 2.51 and 4 at 2.54 Å), 2 Mn at 2.79 Å and 4 Co (2 at 2.91 and 2 at 2.94 Å)", "Ga1": "6 Co (2 at 2.44, 2 at 2.47 and 2 at 2.48 Å), 2 Mn at 2.56 Å and 5 Ga (1 at 2.73 and 4 at 2.91 Å)", "Ga2": "7 Co at 2.46 to 2.54 Å, 1 Mn at 2.58 Å and 5 Ga (2 at 2.79, 1 at 2.82 and 2 at 2.91 Å)"}, "lowest_mixture_of_other_formulas": [{"formula": "CoGa2", "space_group": "P4/mmm", "share_of_atoms": 0.5, "formation_energy_eV_per_atom": -0.204, "structure_is_by_analogy": true}, {"formula": "MnCo3Ga2", "space_group": "P-3m1", "share_of_atoms": 0.5, "formation_energy_eV_per_atom": -0.219, "structure_is_by_analogy": true}], "energy_above_that_mixture_meV_per_atom": 42}, "structure": {"cell": {"a": 4.052, "b": 5.873, "c": 12.152}, "sites": [["Mn", "2a", 0, 0, 0], ["Co", "2d", 0.5, 0, 0.5], ["Co", "4i", 0, 0, 0.3302], ["Co", "4j", 0.5, 0, 0.1579], ["Ga", "4h", 0, 0.2327, 0.5], ["Ga", "8l", 0, 0.2595, 0.1714]], "relaxed_in": "r²SCAN", "before_relaxation": {"source": "a calculated one from the Alexandria database", "space_group": "Immm", "cell": {"a": 4.039, "b": 5.977, "c": 12.141}, "sites": [["Mn", "2a", 0, 0, 0], ["Co", "2d", 0.5, 0, 0.5], ["Co", "4i", 0, 0, 0.3305], ["Co", "4j", 0.5, 0, 0.1623], ["Ga", "4h", 0, 0.2391, 0.5], ["Ga", "8l", 0, 0.2563, 0.1691]]}}, "notes_on_the_results": {"notes": ["The relaxed crystal is itself among the listed phases, one from Alexandria."]}, "run_times": {"relaxation_and_ground_state": ["The learned potential PET-OMat, first guess at the structure, which DFT may not use (12 atoms): 9 s on 4 vCPUs (AMD EPYC).", "r²SCAN single point (12 atoms, 64 k-points, spin-polarised): 18 s on 4 vCPUs (AMD EPYC).", "r²SCAN single point, 26 runs (spin-polarised): from 10 s (12 atoms, 320 k-points, light settings) to 87 s (24 atoms, 216 k-points, light settings) on 16 vCPUs (AMD EPYC), summing to 12 min.", "r²SCAN relaxation, 4 runs (spin-polarised): from 18 s (12 atoms, 243 k-points, 6 steps) to 74 s (24 atoms, 135 k-points, 9 steps) on 16 vCPUs (AMD EPYC), summing to 2.5 min.", "r²SCAN single point, 19 runs (spin-polarised, light settings): from 36 s (12 atoms, 320 k-points) to 29 min (24 atoms, 216 k-points) on 16 vCPUs (AMD EPYC), summing to 78 min.", "r²SCAN single point with band energies (24 atoms, 288 k-points, bands at 156 k-points, spin-polarised): 94 s on 16 vCPUs (AMD EPYC).", "Together these used 25 vCPU-hours."]}}